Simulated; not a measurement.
{"formula": "CuGaRhSe4", "space_group": "P4_122", "property": "band gap", "method": {"name": "HSE06, without phonons or spin–orbit coupling", "program": "dft", "known_error": "In our tests HSE06 closed several narrow gaps, of up to 0.3 eV, and an optical one of 0.75 eV. A zero can also be false where the real crystal has a lower symmetry."}, "notes": ["The calculation keeps the crystal's symmetry, so it could miss a gap that needs orbitals or charges to order, or atoms to pair."], "values": {"band_gap_eV": 0.0}, "structure": {"cell": {"a": 7.369, "c": 10.442}, "sites": [["Cu", "4c", 0.2579, 0.2579, 0.375], ["Ga", "4a", 0, 0.244, 0], ["Rh", "4b", 0.5, 0.2479, 0], ["Se", "8d", 0.0141, 0.2584, 0.7517], ["Se", "8d", 0.2569, 0.4824, 0.9877]], "relaxed_in": "r²SCAN", "starting_structure": "a calculated one from the Open Quantum Materials Database"}, "ground_state": {"method": "r²SCAN", "program": "dft", "energy_above_hull_meV_per_atom": 68, "band_gap_eV": 0.0, "magnetic_order": "none"}, "notes_on_the_results": {"notes": ["The remaining notes are on the crystal's structure and ground state.", "The ground state's Fermi level lies about 0.3 eV below a gap of about 1.1 eV, with 4 holes between them for every 28 atoms."]}, "run_times": {"this_property": ["HSE06 single point with band energies (28 atoms, 32 k-points, bands at 4 k-points): 3.0 min on 32 vCPUs (Intel Xeon).", "HSE06 single point (28 atoms, 32 k-points): 2.0 min on 32 vCPUs (Intel Xeon).", "Together these used 2.6 vCPU-hours."]}}